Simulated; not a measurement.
{"formula": "Mn(PO4)(OH)", "space_group": "P-1", "property": "electric field gradients and quadrupole couplings", "method": {"name": "r²SCAN+U (U = 1.7 eV on Mn)", "program": "dft", "known_error": "In our tests on 74 crystals, none a known magnet or with a U, 83 quadrupole couplings lay typically 10% from the measured ones, but small ones can be far off, and in four salts with nearly degenerate d orbitals Fe's Mössbauer splittings were mostly 1.6 to 3 times too large."}, "notes": ["The gradients are for atoms at rest. Vzz is the tensor's principal value of largest size. A coupling is the size of eQVzz/h, for the isotope's tabulated quadrupole moment Q (Stone, IAEA, INDC(NDS)-0833, 2021). A site's number counts its element's sites in the structure's order.", "The gradients are those of the magnetic state, whose order, uneven filling of the orbitals or slight distortion can give a site a gradient or an asymmetry that the structure's symmetry forbids. Where it makes a site's atoms differ, the largest is given. An NQR line leaves out the hyperfine field of that order, which would split it.", "Our tests had no ²H. Where water or a CH₃, NH₃ or NH₄ group turns, a measured coupling is an average, and can be far smaller.", "The remaining notes are on the crystal's structure and ground state.", "In our tests on oxides, the gap in r²SCAN with a U missed measured ones by 0.5 eV on average, and was about as often too wide as too narrow.", "r²SCAN+U can choose the wrong magnetic order, or give one to a crystal that really has none."], "values": {"sites": {"Mn1": {"Vzz_1e21_V_per_m2": -2.47, "asymmetry": 0.79, "Vzz_axis": "at 13° to its shortest bond (to O)", "isotope": "55Mn", "quadrupole_coupling_size_MHz": 19.7, "highest_NQR_line_MHz": 5.4}, "Mn2": {"Vzz_1e21_V_per_m2": 0.87, "asymmetry": 0.78, "Vzz_axis": "at 75° to its shortest bond (to O)", "isotope": "55Mn", "quadrupole_coupling_size_MHz": 6.94, "highest_NQR_line_MHz": 1.9}, "H": {"Vzz_1e21_V_per_m2": 3.38, "asymmetry": 0.15, "isotope": "2H", "quadrupole_coupling_size_MHz": 0.233, "highest_NQR_line_MHz": 0.183}, "P": {"Vzz_1e21_V_per_m2": 1.55, "asymmetry": 0.25}, "O1": {"Vzz_1e21_V_per_m2": 10.5, "asymmetry": 0.44, "isotope": "17O", "quadrupole_coupling_size_MHz": 6.53, "highest_NQR_line_MHz": 1.89}, "O2": {"Vzz_1e21_V_per_m2": -13.5, "asymmetry": 0.16, "isotope": "17O", "quadrupole_coupling_size_MHz": 8.34, "highest_NQR_line_MHz": 2.49}, "O3": {"Vzz_1e21_V_per_m2": 11.6, "asymmetry": 0.37, "isotope": "17O", "quadrupole_coupling_size_MHz": 7.17, "highest_NQR_line_MHz": 2.1}, "O4": {"Vzz_1e21_V_per_m2": 10.0, "asymmetry": 0.76, "isotope": "17O", "quadrupole_coupling_size_MHz": 6.21, "highest_NQR_line_MHz": 1.71}, "O5": {"Vzz_1e21_V_per_m2": 11.4, "asymmetry": 0.46, "isotope": "17O", "quadrupole_coupling_size_MHz": 7.07, "highest_NQR_line_MHz": 2.04}}}, "structure": {"cell": {"a": 5.094, "b": 5.094, "c": 7.023, "alpha": 106.29, "beta": 107.32, "gamma": 100.7}, "sites": [["Mn", "1a", 0, 0, 0], ["Mn", "1b", 0, 0, 0.5], ["H", "2i", 0.3102, 0.9294, 0.3028], ["P", "2i", 0.3231, 0.6742, 0.7553], ["O", "2i", 0.1096, 0.6876, 0.8689], ["O", "2i", 0.1032, 0.9103, 0.2547], ["O", "2i", 0.2461, 0.3721, 0.5935], ["O", "2i", 0.3193, 0.8931, 0.6383], ["O", "2i", 0.3694, 0.2467, 0.0848]], "relaxed_in": "r²SCAN+U (U = 1.7 eV on Mn)", "starting_structure": "a calculated one from the Alexandria database"}, "ground_state": {"method": "r²SCAN+U", "program": "dft", "energy_above_hull_meV_per_atom": 9, "magnetic_order": "ferromagnetic"}, "notes_on_the_results": {"notes": ["By Löwdin's projections, Mn1's d orbitals hold 4.87 electrons, and dxy + dx²−y² − (dxz + dyz)/2 − dz² is −0.04, with z along the axis of Vzz; Mn2's d orbitals hold 4.88 electrons, and dxy + dx²−y² − (dxz + dyz)/2 − dz² is +0.01, with z along the axis of Vzz. These counts move charge from anions to cations, so they compare only between sites with like neighbours, and to about 0.03 electron. A positive imbalance makes Vzz more positive, but uneven p orbitals, which aren't counted, often outweigh it.", "The remaining notes are on the crystal's structure and ground state.", "The gap depends on the magnetic order: on the k-points of the final runs in r²SCAN+U, an order with opposed spins at +1.1 meV per Mn has a gap about 0.3 eV wider than the given order's."]}, "run_times": {"this_property": ["r²SCAN+U single point with electric field gradients (16 atoms, 288 k-points, spin-polarised): 37 s on 16 vCPUs (Intel Xeon).", "r²SCAN+U single point (16 atoms, 288 k-points, spin-polarised): 76 s on 16 vCPUs (Intel Xeon).", "Together these used 30 vCPU-minutes."]}}